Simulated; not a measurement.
{"formula": "Ca2Ag4InGa3", "space_group": "P-4m2", "property": "relaxed structure and formation energy", "method": {"name": "r²SCAN", "program": "dft", "known_error": "On alloys and other crystals with few anions or none in our tests, it missed measured formation enthalpies by 0.05 eV per atom and volumes by 1.5% on average. Its competing phases and elements may have used any of our builds. Put on one zero, their energies agreed within 0.13 meV per atom in nine of ten, but about one magnetic run in fifty ended in another state."}, "notes": ["A learned potential took the relaxation's first steps, and DFT finished it. No distortion of lower symmetry was looked for, except any that an order of spins or orbitals brings, so the crystal may be unstable against one.", "The hull is built from a list of measured and predicted phases of these elements, in the same method. Most of those were relaxed by a learned potential and then loosely by DFT, which in a few left the potential's cell as it was.", "In our tests the cohesive energies of 22 transition metals missed by 0.4 eV per atom on average, and a compound carries its elements' errors in proportion.", "The states at the Fermi level are averaged over about 0.1 eV.", "A label such as Ag1 counts that element's sites, in the structure's order.", "The formation energy is relative to fcc Ca, fcc Ag, tetragonal In and α-Ga.", "Our list of phases has no other structure of this formula, so none was compared."], "values": {"formation_energy_eV_per_atom": -0.285, "energy_above_hull_meV_per_atom": 74, "cohesive_energy_eV_per_atom": 2.94, "band_gap_eV": 0.0, "states_at_fermi_level_per_eV_per_atom": 0.45, "unenhanced_sommerfeld_coefficient_mJ_per_K2_per_mol_of_atoms": 1.06, "density_g_per_cm3": 6.5, "volume_Å3_per_atom": 21.36, "magnetic_order": "none", "dimensions_of_bonding": 3, "is_polar": false, "nearest_neighbours_Å": {"Ag–Ga": 2.52, "Ag–In": 2.75, "Ca–Ag": 3.32}, "neighbours": {"Ca": "8 Ag (4 at 3.32 and 4 at 3.48 Å), 6 Ga (4 at 3.32 and 2 at 3.65 Å) and 2 In at 3.65 Å", "Ag1 and Ag2": "4 Ga at 2.62 Å, 4 Ag at 3.07 Å and 4 Ca at 3.48 Å [distorted cuboctahedron]", "Ag3": "3 Ga (1 at 2.52 and 2 at 2.75 Å), 2 In at 2.75 Å and 4 Ca at 3.32 Å", "In": "4 Ag at 2.75 Å, 4 Ga at 3.07 Å and 4 Ca at 3.65 Å [distorted cuboctahedron]", "Ga1": "4 Ag at 2.75 Å, 4 In at 3.07 Å and 4 Ca at 3.65 Å [distorted cuboctahedron]", "Ga2": "5 Ag (1 at 2.52 and 4 at 2.62 Å) and 4 Ca at 3.32 Å"}, "lowest_mixture_of_other_formulas": [{"formula": "CaGa2", "space_group": "P6_3/mmc", "share_of_atoms": 0.45, "formation_energy_eV_per_atom": -0.601, "structure_is_from": "the Materials Project"}, {"formula": "Ag", "share_of_atoms": 0.4}, {"formula": "CaIn2", "space_group": "P6_3/mmc", "share_of_atoms": 0.15, "formation_energy_eV_per_atom": -0.594, "structure_is_from": "the Materials Project"}], "energy_above_that_mixture_meV_per_atom": 74}, "structure": {"cell": {"a": 4.342, "c": 11.33}, "sites": [["Ca", "2g", 0, 0.5, 0.2405], ["Ag", "1a", 0, 0, 0], ["Ag", "1b", 0.5, 0.5, 0], ["Ag", "2g", 0, 0.5, 0.6486], ["In", "1c", 0.5, 0.5, 0.5], ["Ga", "1d", 0, 0, 0.5], ["Ga", "2g", 0, 0.5, 0.8708]], "relaxed_in": "r²SCAN", "before_relaxation": {"source": "a calculated one from the Alexandria database", "space_group": "P-4m2", "cell": {"a": 4.296, "c": 11.908}, "sites": [["Ca", "2g", 0, 0.5, 0.2397], ["Ag", "1a", 0, 0, 0], ["Ag", "1b", 0.5, 0.5, 0], ["Ag", "2g", 0, 0.5, 0.6513], ["In", "1c", 0.5, 0.5, 0.5], ["Ga", "1d", 0, 0, 0.5], ["Ga", "2g", 0, 0.5, 0.8663]]}}, "notes_on_the_results": {"notes": ["No lower state came from starting with parallel or opposed spins."]}, "run_times": {"relaxation_and_ground_state": ["The learned potential PET-MAD, first guess at the structure, which DFT may not use (10 atoms): 12 s on 4 vCPUs (Intel Xeon).", "r²SCAN single point, 10 runs: from 13 s (10 atoms, 144 k-points, light settings) to 45 s (20 atoms, 72 k-points, spin-polarised, light settings) on 4 vCPUs (AMD EPYC), summing to 4.3 min.", "r²SCAN single point (20 atoms, 72 k-points, spin-polarised, light settings): 22 s on 16 vCPUs (AMD EPYC).", "r²SCAN relaxation, 2 runs (10 atoms): 13 s (196 k-points, 5 steps) and 17 s (384 k-points, 6 steps) on 16 vCPUs (AMD EPYC).", "r²SCAN single point with band energies (10 atoms, 200 k-points, bands at 121 k-points): 15 s on 16 vCPUs (AMD EPYC).", "Together these used 36 vCPU-minutes."]}}